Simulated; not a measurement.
{"formula": "CePuPBr2", "space_group": "P3m1", "property": "electric field gradients and quadrupole couplings", "method": {"name": "r²SCAN+rVV10", "program": "dft", "known_error": "In our tests on 74 crystals, none a known magnet or with a U, 83 quadrupole couplings lay typically 10% from the measured ones, but small ones can be far off, and in four salts with nearly degenerate d orbitals Fe's Mössbauer splittings were mostly 1.6 to 3 times too large."}, "notes": ["Spin–orbit coupling is left out, which can move the gradients at and beside Ce and Pu. In our tests it moved some heavy elements' by next to nothing, and Bi's in Bi₂Se₃ by over half.", "The gradients are those of the magnetic state, whose order, uneven filling of the orbitals or slight distortion can give a site a gradient or an asymmetry that the structure's symmetry forbids. An NQR line leaves out the hyperfine field of that order, which would split it.", "The remaining notes are on the crystal's structure and ground state.", "r²SCAN leaves the 4f electron of trivalent Ce at the Fermi level, which can make an insulator a metal. A partly filled 4f shell has several states in r²SCAN, and a calculation can end in one that is up to 0.1 eV per atom above the lowest.", "A partly filled 5f shell has several states in r²SCAN, and a calculation can end in one that is up to 0.1 eV per atom above the lowest, with another gap and another ranking of the magnetic orders. In our tests, r²SCAN's volumes for metals with moments on plutonium ran from 6% too small to 10% too large.", "The ground state's moments on plutonium are the spins alone, without the orbital moments that spin–orbit coupling brings. The real moments on plutonium, and their order, may be quite different, and in many such metals they vanish.", "DFT can miss strong correlation in the 5f bands of plutonium, so the real states at the Fermi level may be quite different.", "Without a U, r²SCAN+rVV10 can turn an insulating oxide or halide with moments into a metal.", "r²SCAN+rVV10 can give a metal moments that are too large, or that the real one lacks, and can choose the wrong order."], "caution": "Some of these results are doubtful; see the notes after them.", "values": {"sites": null}, "structure": {"cell": {"a": 4.104, "c": 10.025}, "sites": [["Ce", "1a", 0, 0, 0], ["Pu", "1b", "1/3", "2/3", 0.3222], ["P", "1c", "2/3", "1/3", 0.1643], ["Br", "1a", 0, 0, 0.505], ["Br", "1b", "1/3", "2/3", 0.8127]], "relaxed_in": "r²SCAN+rVV10", "starting_structure": "a calculated one from the Open Quantum Materials Database"}, "ground_state": {"method": "r²SCAN+rVV10", "program": "dft", "energy_above_hull_meV_per_atom": 0, "magnetic_order": "ferrimagnetic", "kind_of_order_is_decided_in_this_method": false}, "notes_on_the_results": {"notes": ["The gradients are for atoms at rest. Vzz is the tensor's principal value of largest size, in 10²¹ V/m², and η its asymmetry. C_Q is the size of eQVzz/h, for ⁷⁹Br, which has spin 3/2 and Q = +308.7 mb (Stone, IAEA, INDC(NDS)-0833, 2021). A site's number counts its element's sites in the structure's order. None is given as a value, since a gradient at Br didn't settle.", "At Br1, Vzz = −0.81 along c and η = 0, so ⁷⁹Br has C_Q = 6.06 MHz and its NQR line at 3.03 MHz. A coarser mesh of k-points changes it by 6%.", "The gradient at Br2 didn't settle, since its Vzz of about +0.54 changes by 0.43 on a coarser mesh of k-points.", "By Löwdin's projections, Br1's p orbital along the axis of Vzz holds 1.76 electrons, and the two across it 1.74 each on average. These counts move charge from anions to cations, so they compare only between sites with like neighbours, and to about 0.03 electron. In our tests an imbalance of under 0.2 electron followed the gradient poorly.", "Vzz at other sites: Ce −0.88, Pu −9.52, P −0.04. Vzz at Ce and Pu is unsure, since the f shell may be partly filled, and this calculation can't be relied on for which of its orbitals are filled. Vzz at P is unsure, since it changes much with the k-points.", "At another element's site that isn't called unsure, a coarser mesh of k-points may change the gradient by up to a quarter, or by 0.04 × 10²¹ V/m² where it is small.", "The remaining notes are on the crystal's structure and ground state.", "The magnetic order is undecided, since the states that were compared may fill their orbitals differently.", "An earlier run with moments ended about 31 meV per atom below the ground state that is given, in a state of the electrons that the final runs didn't find again. So the crystal's energy is probably too high by about that, and the differences between its magnetic orders are in doubt.", "Spin–orbit coupling takes the ground state's density of states at the Fermi level from 0.46 to 0.69 per eV per atom. So large a change may come from a sharp peak, and is then unreliable."]}, "run_times": {"this_property": ["r²SCAN+rVV10 single point with electric field gradients, 2 runs (5 atoms, spin-polarised): 3.9 min (1,701 k-points) and 7.4 min (3,087 k-points) on 16 vCPUs (Intel Xeon).", "r²SCAN+rVV10 single point (5 atoms, 576 k-points, spin-polarised): 9.6 min on 4 vCPUs (Intel Xeon).", "Together these used 3.7 vCPU-hours."]}}